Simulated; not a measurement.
{"material": "Ti(0001) on Ti-ended Ti₅Si₃(0001) (Mn₅Si₃ structure)", "family": "metal films on silicides and a germanide", "design": {"metal": "Ti(0001)", "substrate": "Ti5Si3(0001):Ti"}, "interface": "Ti(0001) on Ti-ended Ti₅Si₃(0001) (Mn₅Si₃ structure)", "metal_structure": "hcp", "model": "A clean film on a clean face, at 0 K. It is strained to a common cell with at least six of its atoms to a layer, and never to a smaller one or a multiple of that, even where the two lattices match, so it usually meets the face at many different sites. The work of adhesion is the work to part them, or twice the metal's surface energy if that is less. The contact angle follows from it by the Young–Dupré equation.", "method": "r²SCAN+rVV10 with PAW at 450 eV, in the DFT code. The learned potential PET-MAD searched for the face's reconstruction and the film's placing, and DFT relaxed the lowest that it found, with the ceramic's lower half held and the film's outer layers rigid. There is no dipole correction. Each material's crystal and surface energy, and an insulator's band edges, were calculated once beforehand, and aren't among this design's timed runs.", "check_against_measurements": {"summary": "No measurement of wetting was found for these crystals, so the values are unchecked. On insulating oxides and halides, the same method's changes were 0.73 J/m² off, against 0.84 for predicting none.", "properties": {}}, "warnings": ["This face's ending names its highest atoms, or an ionic crystal's highest cation, which needn't make up its whole outer plane."], "caution": "Some of these results are doubtful; see the notes after them.", "work_of_adhesion_J_per_m2": 4.01, "work_to_part_J_per_m2": 4.01, "work_to_part_before_sides_relax_J_per_m2": 4.48, "work_to_part_by_PET_MAD_J_per_m2": 3.66, "given_back_as_sides_relax_J_per_m2": {"film": 0.36, "ceramic": 0.11}, "contact_angle_degrees": 48, "metal_surface_energy_J_per_m2": 2.4, "ceramic_surface_energy_mean_of_both_faces_J_per_m2": 2.35, "first_layer_above_highest_ceramic_atom_angstrom": 1.56, "first_layer_to_nearest_ceramic_atom": {"Ti–Ti": {"least_angstrom": 2.35, "mean_angstrom": 2.72, "film_atoms": 7, "film_atoms_near_the_least": 4, "near_means_within_angstrom": 0.35}, "Ti–Si": {"least_angstrom": 2.73, "mean_angstrom": 3.22, "film_atoms": 7, "film_atoms_near_the_least": 3, "near_means_within_angstrom": 0.35}}, "in_the_top_angstrom_of_a_cell_of_the_bare_face": "2 Ti", "area_angstrom2": 47.8, "film_principal_strains": [-0.0407, -0.0407], "angle_as_laid_between_film_shortest_in_plane_bond_and_face_shortest_repeat_degrees": 19.1, "k_mesh": [4, 4, 1], "crystals": ["Ti₅Si₃ is indexed in P63/mcm, with a = 7.432 Å, c = 5.100 Å, as DFT relaxed it. It started from the Crystallography Open Database's entry 1541130, which PET-MAD relaxed first."], "structure_relaxed_by_PET_MAD": {"cell_angstrom": [[-3.716, 6.436, 0.0], [-7.432, 0.0, 0.0], [0.0, 0.0, 28.902]], "elements": ["Ti", "Ti", "Ti", "Si", "Si", "Si", "Ti", "Ti", "Ti", "Ti", "Ti", "Si", "Si", "Si", "Ti", "Ti", "Ti", "Ti", "Ti", "Si", "Si", "Si", "Ti", "Ti", "Ti", "Ti", "Ti", "Si", "Si", "Si", "Ti", "Ti", "Ti", "Ti", "Ti", "Ti", "Ti", "Ti", "Ti", "Ti", "Ti", "Ti", "Ti", "Ti", "Ti", "Ti", "Ti", "Ti", "Ti", "Ti", "Ti", "Ti", "Ti", "Ti", "Ti", "Ti", "Ti", "Ti", "Ti", "Ti"], "positions_angstrom": [[-5.559, 0.001, 5.673], [-4.653, 4.814, 5.672], [-8.368, 1.624, 5.672], [-2.872, 0.001, 5.5], [-5.994, 2.489, 5.5], [-9.71, 3.949, 5.503], [-3.716, 2.146, 6.614], [-7.43, 4.292, 6.614], [-1.835, 0.001, 8.087], [-6.514, 1.591, 8.088], [-10.229, 4.846, 8.089], [-4.486, 0.0, 8.052], [-5.188, 3.886, 8.053], [-8.904, 2.551, 8.052], [-7.432, 4.291, 9.327], [-3.716, 2.145, 9.327], [-5.585, -0.003, 10.59], [-4.648, 4.826, 10.624], [-0.932, 1.613, 10.618], [-2.924, -0.001, 10.627], [-5.974, 2.526, 10.617], [-2.254, 3.911, 10.626], [-3.716, 2.164, 11.924], [-7.42, 4.273, 11.913], [-1.813, 0.024, 13.147], [-6.516, 1.576, 13.162], [-2.83, 4.854, 13.174], [-8.243, 6.403, 13.129], [-5.207, 3.902, 13.285], [-1.448, 2.579, 13.25], [-7.441, 4.385, 14.555], [-3.718, 2.045, 14.396], [-4.71, 5.147, 15.664], [-6.792, 6.979, 16.431], [-9.465, 6.326, 15.625], [-9.222, 8.934, 16.285], [-11.845, 8.039, 15.664], [-11.124, 10.781, 16.886], [-6.265, 10.063, 16.262], [-11.145, 6.529, 18.103], [-5.781, 8.453, 18.578], [-8.455, 7.398, 18.615], [-8.03, 10.196, 18.53], [-10.586, 9.146, 18.803], [-6.244, 5.681, 18.823], [-12.852, 11.196, 18.768], [-4.761, 5.308, 21.089], [-6.884, 7.147, 21.089], [-9.539, 6.227, 21.089], [-9.008, 8.986, 21.089], [-11.662, 8.066, 21.089], [-11.131, 10.825, 21.089], [-6.354, 9.905, 21.089], [-11.131, 6.534, 23.402], [-5.823, 8.373, 23.402], [-8.477, 7.453, 23.402], [-7.946, 10.212, 23.402], [-10.6, 9.292, 23.402], [-6.354, 5.614, 23.402], [-12.724, 11.131, 23.402]]}, "structure_relaxed_by_DFT": {"cell_angstrom": [[-3.716, 6.436, 0.0], [-7.432, 0.0, 0.0], [0.0, 0.0, 28.902]], "elements": ["Ti", "Ti", "Ti", "Si", "Si", "Si", "Ti", "Ti", "Ti", "Ti", "Ti", "Si", "Si", "Si", "Ti", "Ti", "Ti", "Ti", "Ti", "Si", "Si", "Si", "Ti", "Ti", "Ti", "Ti", "Ti", "Si", "Si", "Si", "Ti", "Ti", "Ti", "Ti", "Ti", "Ti", "Ti", "Ti", "Ti", "Ti", "Ti", "Ti", "Ti", "Ti", "Ti", "Ti", "Ti", "Ti", "Ti", "Ti", "Ti", "Ti", "Ti", "Ti", "Ti", "Ti", "Ti", "Ti", "Ti", "Ti"], "positions_angstrom": [[-5.559, 0.001, 5.673], [-4.653, 4.814, 5.672], [-8.368, 1.624, 5.672], [-2.872, 0.001, 5.5], [-5.994, 2.489, 5.5], [-9.71, 3.949, 5.503], [-3.716, 2.146, 6.614], [-7.43, 4.292, 6.614], [-1.835, 0.001, 8.087], [-6.514, 1.591, 8.088], [-10.229, 4.846, 8.089], [-4.486, 0.0, 8.052], [-5.188, 3.886, 8.053], [-8.904, 2.551, 8.052], [-7.432, 4.291, 9.327], [-3.716, 2.145, 9.327], [-5.582, -0.001, 10.583], [-4.651, 4.829, 10.608], [-0.93, 1.611, 10.597], [-2.922, 0.002, 10.612], [-5.978, 2.524, 10.595], [-2.259, 3.916, 10.605], [-3.722, 2.165, 11.89], [-7.422, 4.288, 11.88], [-1.833, 0.021, 13.111], [-6.515, 1.59, 13.129], [-2.817, 4.853, 13.134], [-8.248, 6.412, 13.145], [-5.21, 3.917, 13.285], [-1.436, 2.557, 13.218], [-7.47, 4.348, 14.504], [-3.694, 2.083, 14.349], [-4.731, 5.184, 15.654], [-6.864, 7.02, 16.324], [-9.494, 6.275, 15.601], [-9.224, 8.938, 16.162], [-11.815, 8.026, 15.649], [-11.131, 10.769, 16.856], [-6.269, 10.043, 16.191], [-11.112, 6.509, 18.132], [-5.755, 8.442, 18.482], [-8.436, 7.376, 18.517], [-8.017, 10.173, 18.43], [-10.551, 9.126, 18.692], [-6.216, 5.675, 18.676], [-12.846, 11.173, 18.67], [-4.753, 5.296, 21.005], [-6.877, 7.135, 21.005], [-9.531, 6.215, 21.005], [-9.0, 8.974, 21.005], [-11.654, 8.054, 21.005], [-11.123, 10.813, 21.005], [-6.346, 9.893, 21.005], [-11.123, 6.522, 23.318], [-5.815, 8.361, 23.318], [-8.469, 7.441, 23.318], [-7.938, 10.2, 23.318], [-10.592, 9.28, 23.318], [-6.346, 5.602, 23.318], [-12.716, 11.119, 23.318]]}, "notes_on_the_results": {"known_limit": "The work to part is the strained film's, while the metal's surface energy is the unstrained one. The contact angle, the cap on the work of adhesion and any interface energy therefore mix the two, and may be biased where the strain changes the film's area by over 5%, as it does in this cell. The size of that bias wasn't calculated. "}, "run_times": ["search of a film's placings with PET-MAD (60 atoms): 42 s on 16 vCPUs (AMD EPYC).", "r²SCAN+rVV10 relaxation of a slab, 5 runs (28 to 60 atoms): 44 to 267 s each on 16 vCPUs (AMD EPYC, Intel Xeon)."]}